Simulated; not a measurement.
{"formula": "BaSrZnWO6", "space_group": "F-43m", "property": "phonon spectrum", "method": {"name": "harmonic phonons by finite displacements in r²SCAN", "program": "Our DFT code for the forces and phonopy 4.13 for the interpolation, with our own scripts for the force constants and sums", "known_error": "In our tests of r²SCAN, 11 of 136 crystals with a measured structure had an imaginary mode, and in 7 crystals whose lowest mode was at 20i to 73i cm⁻¹, VASP's lay within 9 cm⁻¹ of it."}, "notes": ["The force constants are from frozen waves at 6 distinct wavevectors, on a superlattice that is at least 16 Å across.", "The LO–TO splitting is from Born charges and ε∞ found by perturbation theory in our DFT code with r²SCAN.", "The zone's boundary is listed only where a wave doubles the cell.", "The dispersion's lines are in the reciprocal axes of the conventional cell, and run from Γ up to the wave that doubles the primitive cell. A point with * is interpolated, which is least sure for the lowest branches, and can make a real mode imaginary. At ζ = 0 the longitudinal modes have their shift for that direction.", "A negative frequency is an imaginary one.", "The values leave out spin–orbit coupling.", "The remaining notes are on the crystal's structure and ground state.", "In a wide-gap oxide of Ti, V, Nb, Ta, Mo or W, the gap in r²SCAN is typically 0 to 15% below the measured edge of absorption, by our tests."], "caution": "Some of these results are doubtful; see the notes after them.", "values": {"has_imaginary_modes": true, "most_imaginary_frequency_cm-1": -67, "most_imaginary_at": "Γ", "highest_frequency_cm-1": 840, "optical_frequencies_at_gamma_cm-1": [-67, -67, -67, 93, 93, 93, 136, 136, 136, 172, 172, 172, 247, 247, 247, 292, 292, 292, 433, 433, 433, 563, 563, 603, 603, 603, 840], "frequencies_at_zone_boundary_cm-1": {"X": [37, 72, 72, 89, 90, 90, 119, 119, 125, 156, 181, 181, 181, 196, 196, 270, 270, 283, 353, 353, 393, 393, 422, 467, 569, 592, 592, 606, 736, 814], "L": [64, 64, 83, 83, 84, 96, 112, 130, 130, 142, 142, 168, 187, 187, 206, 225, 276, 276, 332, 332, 410, 410, 420, 465, 514, 514, 629, 629, 765, 822]}, "dispersion_cm-1": {"(ζ, 0, 0)": {"ζ = 0": [-67, -67, -67, 0, 0, 0, 93, 93, 113, 136, 136, 140, 172, 172, 227, 247, 247, 247, 292, 292, 415, 433, 433, 447, 563, 563, 603, 603, 734, 840], "ζ = 1/2": [-39, 56, 56, 89, 89, 102, 103, 120, 120, 128, 128, 161, 178, 178, 186, 262, 262, 266, 319, 319, 418, 418, 419, 456, 566, 581, 598, 598, 736, 830], "ζ = 1": [37, 72, 72, 89, 90, 90, 119, 119, 125, 156, 181, 181, 181, 196, 196, 270, 270, 283, 353, 353, 393, 393, 422, 467, 569, 592, 592, 606, 736, 814]}, "(ζ, ζ, 0)": {"ζ = 0": [-67, -67, -67, 0, 0, 0, 93, 93, 113, 136, 136, 140, 172, 172, 227, 247, 247, 247, 292, 292, 415, 433, 433, 447, 563, 563, 603, 603, 734, 840], "ζ = 1/2": [62, 70, 82, 88, 92, 101, 111, 125, 125, 142, 148, 155, 183, 184, 206, 241, 279, 300, 314, 336, 395, 415, 430, 458, 514, 577, 598, 629, 754, 822], "ζ = 1": [37, 72, 72, 89, 90, 90, 119, 119, 125, 156, 181, 181, 181, 196, 196, 270, 270, 283, 353, 353, 393, 393, 422, 467, 569, 592, 592, 606, 736, 814]}, "(ζ, ζ, ζ)": {"ζ = 0": [-67, -67, -67, 0, 0, 0, 93, 93, 113, 136, 136, 140, 172, 172, 227, 247, 247, 247, 292, 292, 415, 433, 433, 447, 563, 563, 603, 603, 734, 840], "ζ = 1/4*": [39, 39, 42, 82, 82, 96, 97, 97, 100, 133, 137, 137, 179, 179, 223, 238, 268, 268, 305, 305, 418, 424, 424, 457, 545, 545, 612, 612, 747, 833], "ζ = 1/2": [64, 64, 83, 83, 84, 96, 112, 130, 130, 142, 142, 168, 187, 187, 206, 225, 276, 276, 332, 332, 410, 410, 420, 465, 514, 514, 629, 629, 765, 822]}}, "density_of_states": {"bin_width_cm-1": 50, "percent_of_modes": [1, 18, 15, 12, 5, 8, 6, 3, 8, 3, 3, 4, 6, 0, 2, 2, 3], "percent_imaginary": 0.5}, "mean_frequency_cm-1": null, "zero_point_energy_meV_per_atom": null, "vibrational_entropy_J_per_K_mol_atoms": null, "isochoric_heat_capacity_J_per_K_mol_atoms": null}, "structure": {"cell": {"a": 8.039}, "sites": [["Ba", "4a", 0, 0, 0], ["Sr", "4b", 0.5, 0.5, 0.5], ["Zn", "4c", 0.25, 0.25, 0.25], ["W", "4d", 0.75, 0.75, 0.75], ["O", "24g", 0.5111, 0.25, 0.25]], "relaxed_in": "r²SCAN", "starting_structure": "a calculated one from the Materials Project"}, "ground_state": {"method": "r²SCAN", "program": "our DFT code", "energy_above_hull_meV_per_atom": 13, "magnetic_order": "none"}, "notes_on_the_results": {"notes": ["There are imaginary modes at 2 of the 6 wavevectors that were calculated. The lowest calculated mode is 67i cm⁻¹ at Γ. It has 100% of its kinetic energy on O. O moves furthest. So the crystal would distort at 0 K, unless zero-point motion prevents it. Heat can make such a structure stable, which harmonic phonons can't show.", "The optical frequencies at Γ are without the shift of the longitudinal modes, which takes none above the highest.", "The sums over the modes don't count as values, since they need every mode to be real. With every imaginary mode, which is 0.5% of all, taken as a real one of the same size, the sums over the zone give a mean frequency of 297 cm⁻¹, a zero-point energy of 55.3 meV per atom, and at 298 K an entropy of 25.7 and a heat capacity of 20.3 J/(K·mol of atoms). The lowest gap in the spectrum runs from 361 to 379 cm⁻¹."]}, "run_times": {"this_property": ["Our DFT code, r²SCAN single point, 7 runs (10 atoms, 128 k-points): 9 to 20 s each on 4 vCPUs (AMD EPYC), summing to 1.9 min.", "Our DFT code, r²SCAN single point, 31 runs: from 9 s (20 atoms, 64 k-points) to 27 s (40 atoms, 32 k-points) on 16 vCPUs (AMD EPYC), summing to 8.9 min.", "Our DFT code, r²SCAN DFPT permittivity and Born charges with their ground state (10 atoms, 4×4×4 k-mesh, further k-points of its own for the field's response): 14 s on 4 vCPUs (AMD EPYC).", "phonopy, phonon spectrum and thermal properties from given force constants (10 atoms): 3 s on 4 vCPUs (AMD EPYC).", "phonopy, phonon density of states from given force constants (10 atoms): 3 s on 4 vCPUs (AMD EPYC).", "phonopy, phonon dispersion from given force constants (10 atoms): 2 s on 4 vCPUs (AMD EPYC).", "Together these used 2.5 vCPU-hours."]}}